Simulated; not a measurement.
{"capacitor": "A film of polar (Pca2₁) Hf₀.₅Zr₀.₅O₂ (001), 8 cation planes thick, at the polar bulk's lattice, on Ti-ended TiN(111) and under Nb-ended NbN(111)", "model": "It's a periodic stack at 0 K, which starts as one domain with abrupt, coherent interfaces, though the search may move their outermost anions. The two electrodes' slabs touch across the cell's boundary, which shorts the capacitor. The cell's area is 79.2 Å², each plane has 6 of the film's cations, and the electrodes are strained onto it. The alloy is one ordered arrangement, with the same composition in every layer, so its gap can differ from a random alloy's. Unless a change is named, the film starts stoichiometric, with each face ending in half of a plane of O, one for each outermost cation. Polarisation is counted from the cubic fluorite's, with every O kept between its two planes of cations.", "method": "Plane-wave PAW DFT in VASP 6.6.1 at 520 eV, with 2 irreducible k-points, Gaussian smearing of 0.15 eV and no spin. For each face the learned potential PET-MAD proposed structures, from a basin-hopping search of the registry and the outermost atoms' places, at one orientation of the electrode. Where it found several low ones, they were ranked by three DFT steps each, in a film of 6 cation planes whose middle was held as in the bulk. PET-MAD alone chose the two electrodes' registry on each other. The whole stack's atoms and its third cell vector were then relaxed in r²SCAN+rVV10, with PET-MAD proposing the steps. Every other method is a single point on that structure. A barrier is the distance from the Fermi level to the film's band edge, extrapolated to its outermost cations along the straight line of the electrostatic potential at its middle's atoms, whose slope is the field. In a polar (001) fluorite that line is fitted with a tail from each face, which falls to 31% a plane, so its field is the one that the middle would have without the faces' distortions. r²SCAN+rVV10's edges are those of a crystal that repeats the film's middle, on a Γ-centred mesh and without spin–orbit coupling. Each other method's edges are those, moved by its difference from r²SCAN+rVV10 in the bulk. r²SCAN+rVV10, PBEsol, LDA and RPBE, whose gaps are too small, are each self-consistent in the whole stack, as is TASK, whose gap is wider. The values with HSE06's edges keep r²SCAN+rVV10's potential and Fermi level in the stack. The polarisation is the Berry phase of the crystal that repeats the middle, and the displacement field adds the electrons' response to the film's field, by PBEsol's optical permittivity. A layer's offset is null where it lacks a fifth or more of the bulk's anions. A contact is a pair within 1.2 times the sum of its covalent radii, and isn't a bond where anions lie between two metals.", "known_errors": "These ideal interfaces miss our marks against measured ones, which are rough, oxidised and full of defects. Our 52 barriers with HSE06's edges are a mean of 0.6 eV (28%) off, counting three that we couldn't calculate as wholly wrong, and their changes between electrodes 0.47 eV (94%), with 71% of signs right. In GaN the Fermi level always came out too near the valence band, by up to 1.2 eV. In our own tests, HSE06 in the whole stack differed from its edges alone by a mean of 0.15 eV, and by up to 0.7 (25%). An electrode twice as thick moved two stacks' barriers by up to 0.07 eV (3%), and Quantum ESPRESSO matched VASP's PBEsol barriers to a mean of 0.01 eV (under 1%). The barriers' changes on switching also miss our mark. Eight are a mean of 0.7 eV (130%) from measured ones, which is worse than guessing no change. SrRuO₃'s screening length on BaTiO₃ is 2.1 and 3.4 times two measured ones. An electrode twice as thick moved two stacks' changes by 0.05 eV (14 and 10%). The four built-in voltages that we checked against measurements were a mean of 1.3 V (about 190%) off, and two had the wrong sign. These energies have no measured values to be checked against. Faces of nearly the same energy can have very different barriers, and the search can miss a lower one. Between HfO₂, Hf₀.₅Zr₀.₅O₂ and ZrO₂ on one electrode, beyond the usual shift between those films, 30% of the barriers differed by over 0.25 eV (14% of their mean), and the worst by 2.5 eV, which can reverse the change on switching. So such a difference may come from the face that was found, and not from the film or electrode.", "numerical_checks": {"polarised_upwards": "The relaxation took 13 DFT points, and left a largest force of 0.030 eV/Å. With the faces' tails fitted, r²SCAN+rVV10's voltage across the film, as the top's barrier less the bottom's, is -0.54 V, where a plain line gives -0.56. A single point with spin ended with moments of up to 0.25 µB, on Ti, and an energy 0.031 eV a cell lower. A finer k-mesh moves PBEsol's barriers by up to 0.028 eV (0.7% of its gap), and the voltage across the film from -0.409 to -0.376 V (by 8%). Spin moves r²SCAN+rVV10's barriers by up to 0.040 eV (0.9% of its gap), and the voltage across the film from -0.544 to -0.496 V (by 9%).", "polarised_downwards": "The relaxation took 12 DFT points, and left a largest force of 0.021 eV/Å. With the faces' tails fitted, r²SCAN+rVV10's voltage across the film, as the top's barrier less the bottom's, is 0.61 V, where a plain line gives 0.41. A single point with spin ended with moments of up to 0.27 µB, on Ti, and an energy 0.064 eV a cell lower. A finer k-mesh moves PBEsol's barriers by up to 0.022 eV (0.5% of its gap), and the voltage across the film from 0.508 to 0.537 V (by 6%). Spin moves r²SCAN+rVV10's barriers by up to 0.011 eV (0.2% of its gap), and the voltage across the film from 0.611 to 0.604 V (by 1%)."}, "doubts": ["Some of these results are doubtful; see the notes after them."], "the_film's_bulk": {"lattice": "stress-free", "atoms_in_its_cell": 12, "that_cell's_r²SCAN+rVV10_edges_A": [5.245, 5.035, 5.057], "angles_deg": [90.0, 90.0, 90.0], "gaps_eV": {"r²SCAN+rVV10": 4.59, "PBEsol": 4.03, "LDA": 3.97, "RPBE": 4.14, "TASK": 5.33, "HSE06": 5.75}, "the_polar_phase's_r²SCAN+rVV10_polarisation_across_the_film_uC_per_cm2": 54.7, "its_PBEsol_optical_permittivity": 5.22}, "the_bottom_electrode": {"crystal": "rock-salt TiN", "face": "Ti-ended TiN(111)", "r²SCAN+rVV10_bulk_a_b_c_A": [4.222, 4.222, 4.222], "principal_strains_to_fit_the_film_percent": [1.4, 1.2], "atomic_planes": 7, "atoms_in_its_first_plane": {"Ti": 10}}, "the_top_electrode": {"crystal": "rock-salt NbN", "face": "Nb-ended NbN(111)", "r²SCAN+rVV10_bulk_a_b_c_A": [4.403, 4.403, 4.403], "principal_strains_to_fit_the_film_percent": [-2.7, -3.0], "atomic_planes": 7, "atoms_in_its_first_plane": {"Nb": 10}}, "on_switching": {"about": "Each polarity has its own lowest interfaces, so these include any change in their bonding or registry, which a real electrode may not follow. The effective screening length is ε₀ times the barrier's change over the displacement field's, and is negative where that bonding outweighs the imperfect screening.", "the_bottom_electrode": {"electron_barrier_with_the_polarisation_pointing_away_less_towards_it_eV": {"r²SCAN+rVV10": 0.47, "PBEsol": 0.39, "LDA": 0.38, "RPBE": 0.42, "TASK": 0.56, "the_methods_agree_in_sign": "yes", "PBEsol_on_a_finer_k-mesh": 0.38, "r²SCAN+rVV10_with_spin": 0.43}, "r²SCAN+rVV10_effective_screening_length_A": 0.044}, "the_top_electrode": {"electron_barrier_with_the_polarisation_pointing_away_less_towards_it_eV": {"r²SCAN+rVV10": 0.68, "PBEsol": 0.53, "LDA": 0.5, "RPBE": 0.59, "TASK": 0.86, "the_methods_agree_in_sign": "yes", "PBEsol_on_a_finer_k-mesh": 0.53, "r²SCAN+rVV10_with_spin": 0.67}, "r²SCAN+rVV10_effective_screening_length_A": 0.064}, "built-in_voltage_as_the_top's_electron_barrier_less_the_bottom's_interpolated_to_no_displacement_field_V": {"r²SCAN+rVV10": 0.04, "PBEsol": 0.05, "LDA": 0.06, "RPBE": 0.05, "TASK": 0.01, "the_methods_agree_in_sign": "too close to tell"}, "mean_of_the_two_electron_barriers_upwards_less_downwards_eV": {"r²SCAN+rVV10": -0.11, "PBEsol": -0.07, "LDA": -0.06, "RPBE": -0.08, "TASK": -0.15, "the_methods_agree_in_sign": "yes"}, "energy_polarised_upwards_less_downwards_J_per_m2": {"r²SCAN+rVV10": -0.41, "PBEsol": -0.37, "LDA": -0.36, "RPBE": -0.37, "the_methods_agree_in_sign": "yes", "PBEsol_on_a_finer_k-mesh": -0.36, "r²SCAN+rVV10_with_spin": -0.4}, "r²SCAN+rVV10_voltage_on_the_top_electrode_that_would_make_both_equally_stable_to_first_order_V": 0.43}, "polarised_upwards": {"outcome": "It stays polar, with 90% of the bulk's polarisation across its middle.", "between_the_outermost_cation_planes_A": 17.58, "barriers_at_the_bottom_and_top_eV": {"HSE06's edges on r²SCAN+rVV10's line-up": {"for_electrons": [1.29, 0.74], "for_holes": [4.46, 5.01]}, "r²SCAN+rVV10": {"for_electrons": [0.86, 0.32], "for_holes": [3.73, 4.27]}, "PBEsol": {"for_electrons": [0.71, 0.3], "for_holes": [3.31, 3.72]}, "LDA": {"for_electrons": [0.68, 0.3], "for_holes": [3.29, 3.67]}, "RPBE": {"for_electrons": [0.75, 0.29], "for_holes": [3.39, 3.85]}, "TASK": {"for_electrons": [1.07, 0.37], "for_holes": [4.25, 4.95]}, "PBEsol_on_a_finer_k-mesh": {"for_electrons": [0.68, 0.31], "for_holes": [3.34, 3.72]}, "r²SCAN+rVV10_with_spin": {"for_electrons": [0.82, 0.33], "for_holes": [3.77, 4.26]}}, "upward_field_in_the_film_MV_per_cm": {"r²SCAN+rVV10": -3.1, "PBEsol": -2.3, "LDA": -2.2, "RPBE": -2.6, "TASK": -4.0}, "r²SCAN+rVV10_in_the_middle": {"upward_polarisation_of_its_structure_at_no_field_uC_per_cm2": 49.3, "upward_displacement_field_uC_per_cm2": 47.9, "strain_across_the_film_percent": 0.1}, "r²SCAN+rVV10_cation_planes_from_the_bottom": {"height_A": [0.0, 2.49, 5.03, 7.56, 10.09, 12.62, 15.17, 17.58], "cations'_offset_above_their_layer's_anions_A": [null, 0.25, 0.26, 0.26, 0.27, 0.26, 0.25, null], "that_offset_in_the_bulk_A": [0.29, 0.29, 0.29, 0.29, 0.29, 0.29, 0.29, 0.29], "states_at_the_Fermi_level_per_eV_and_cation": [0.21, 0.013, 0.002, 0.00044, 0.0018, 0.019, 0.044, 0.16], "nearest_phase_of_each_pair_of_neighbouring_layers": ["polar upwards", "polar upwards", "polar upwards", "polar upwards", "polar upwards", "polar upwards", "polar upwards, but distorted"], "cations'_mean_Bader_charge_e": [2.18, 2.67, 2.67, 2.67, 2.67, 2.66, 2.64, 2.12]}, "r²SCAN+rVV10_interfaces": {"bottom": {"outermost_cations_to_the_electrode's_first_plane_A": 2.77, "that_plane's_buckling_A": 0.16, "outermost_non-metals'_heights_beyond_those_cations_A": {"O": [1.38, 1.44, 1.48, 1.49, 1.64, 1.67]}, "contacts_from_the_film_to_the_electrode": [{"pair": "O–Ti", "per_nm2": 22.7, "shortest_and_mean_A": [2.07, 2.16]}, {"pair": "Zr–Ti", "per_nm2": 13.9, "shortest_and_mean_A": [2.9, 3.46]}, {"pair": "Hf–Ti", "per_nm2": 12.6, "shortest_and_mean_A": [2.92, 3.39]}], "Bader_charge_of_the_electrode's_nearer_half_e_per_nm2": 6.03, "outermost_non-metals'_mean_Bader_charges_e": {"O": -1.4}, "search": "PET-MAD relaxed 192 structures, and DFT tried 4. In J/m² over the chosen one they had 0.05, 0.00, 0.08, 0.08 in r²SCAN+rVV10, roughly, and -0.01, 0.00, 0.02, 0.09 on PET-MAD."}, "top": {"outermost_cations_to_the_electrode's_first_plane_A": 2.65, "that_plane's_buckling_A": 0.35, "outermost_non-metals'_heights_beyond_those_cations_A": {"O": [0.48, 0.96, 1.14, 1.28, 1.37, 1.39]}, "contacts_from_the_film_to_the_electrode": [{"pair": "O–Nb", "per_nm2": 18.9, "shortest_and_mean_A": [2.12, 2.22]}, {"pair": "Zr–N", "per_nm2": 1.3, "shortest_and_mean_A": [2.14, 2.14]}, {"pair": "Hf–N", "per_nm2": 1.3, "shortest_and_mean_A": [2.35, 2.35]}, {"pair": "Hf–Nb", "per_nm2": 12.6, "shortest_and_mean_A": [2.88, 3.39]}, {"pair": "Zr–Nb", "per_nm2": 12.6, "shortest_and_mean_A": [2.96, 3.22]}], "the_film_is_reconstructed_here": "Its atoms under the outermost cations lie up to 0.9 Å from the bulk's sites.", "Bader_charge_of_the_electrode's_nearer_half_e_per_nm2": 2.63, "outermost_non-metals'_mean_Bader_charges_e": {"O": -1.34}, "search": "PET-MAD relaxed 192 structures, and DFT tried 4. In J/m² over the chosen one they had 0.01, 0.10, 0.00, 0.02 in r²SCAN+rVV10, roughly, and -0.03, -0.01, 0.00, 0.43 on PET-MAD."}}, "r²SCAN+rVV10_structure": {"formula": "O96Hf24Zr24Nb40N60Ti40", "cell_A": [[5.245, 0.0, 0.0], [0.005, 15.105, 0.0], [0.508, 3.241, 40.39]], "only_these_atoms_are_printed": "those from 0.7 Å inside the outermost cations' planes to 3.7 Å outside", "atoms_x_y_z_A": "Ti 3.43 12.05 -2.86; Ti 0.81 10.53 -2.83; Ti 0.74 13.58 -2.82; Ti 0.77 4.53 -2.77; Ti 3.42 2.94 -2.76; Ti 3.28 15.06 -2.76; Ti 0.68 1.49 -2.73; Ti 3.38 6.00 -2.72; Ti 3.32 9.04 -2.71; Ti 0.77 7.52 -2.69; O 1.71 12.08 -1.67; O 4.33 10.63 -1.64; O 1.47 15.01 -1.49; O 4.23 1.33 -1.48; O 4.13 13.58 -1.44; O 1.47 9.11 -1.38; Hf 5.11 15.00 -0.06; Zr 2.57 2.43 -0.03; Zr 2.55 7.51 -0.03; Hf 5.19 4.92 0.00; Hf 5.21 9.86 0.03; Zr 2.62 12.52 0.09; Hf 4.95 2.26 17.37; Hf 0.07 12.33 17.50; Zr 2.36 5.28 17.55; Hf 4.84 7.60 17.65; Zr 2.23 9.54 17.70; Zr 2.37 14.99 17.72; O 0.49 5.84 18.06; O 4.16 0.68 18.54; O 1.37 1.72 18.72; O 1.29 11.04 18.86; O 4.10 3.29 18.95; O 3.86 12.33 18.97; N 1.20 13.74 19.01; Nb 0.38 9.29 20.05; Nb 3.06 7.71 20.07; Nb 0.49 6.18 20.15; Nb 3.13 1.76 20.16; Nb 0.42 0.27 20.23; Nb 0.57 3.23 20.24; Nb 2.99 10.84 20.31; Nb 3.18 4.68 20.32; Nb 0.36 12.32 20.37; Nb 2.94 13.78 20.41"}}, "polarised_downwards": {"outcome": "It stays polar, with 89% of the bulk's polarisation across its middle, though at a face it became distorted.", "between_the_outermost_cation_planes_A": 17.45, "barriers_at_the_bottom_and_top_eV": {"HSE06's edges on r²SCAN+rVV10's line-up": {"for_electrons": [0.81, 1.43], "for_holes": [4.93, 4.31]}, "r²SCAN+rVV10": {"for_electrons": [0.39, 1.0], "for_holes": [4.19, 3.58]}, "PBEsol": {"for_electrons": [0.33, 0.83], "for_holes": [3.69, 3.18]}, "LDA": {"for_electrons": [0.3, 0.8], "for_holes": [3.66, 3.16]}, "RPBE": {"for_electrons": [0.33, 0.88], "for_holes": [3.8, 3.25]}, "TASK": {"for_electrons": [0.51, 1.23], "for_holes": [4.8, 4.08]}, "PBEsol_on_a_finer_k-mesh": {"for_electrons": [0.3, 0.84], "for_holes": [3.71, 3.17]}, "r²SCAN+rVV10_with_spin": {"for_electrons": [0.39, 0.99], "for_holes": [4.19, 3.59]}}, "upward_field_in_the_film_MV_per_cm": {"r²SCAN+rVV10": 3.5, "PBEsol": 2.9, "LDA": 2.8, "RPBE": 3.2, "TASK": 4.1}, "r²SCAN+rVV10_in_the_middle": {"upward_polarisation_of_its_structure_at_no_field_uC_per_cm2": -48.8, "upward_displacement_field_uC_per_cm2": -47.2, "strain_across_the_film_percent": 0.2}, "r²SCAN+rVV10_cation_planes_from_the_bottom": {"height_A": [0.0, 2.31, 4.82, 7.36, 9.89, 12.42, 14.96, 17.45], "cations'_offset_above_their_layer's_anions_A": [null, -0.18, -0.26, -0.26, -0.26, -0.26, -0.24, null], "that_offset_in_the_bulk_A": [-0.29, -0.29, -0.29, -0.29, -0.29, -0.29, -0.29, -0.29], "states_at_the_Fermi_level_per_eV_and_cation": [0.3, 0.055, 0.013, 0.001, 0.00028, 0.0016, 0.016, 0.21], "nearest_phase_of_each_pair_of_neighbouring_layers": ["distorted", "polar downwards", "polar downwards", "polar downwards", "polar downwards", "polar downwards", "polar downwards"], "cations'_mean_Bader_charge_e": [1.96, 2.54, 2.63, 2.67, 2.67, 2.67, 2.66, 2.28]}, "r²SCAN+rVV10_interfaces": {"bottom": {"outermost_cations_to_the_electrode's_first_plane_A": 2.63, "that_plane's_buckling_A": 0.19, "outermost_non-metals'_heights_beyond_those_cations_A": {"O": [1.25, 1.26, 1.27, 1.28, 1.45, 1.55]}, "contacts_from_the_film_to_the_electrode": [{"pair": "O–Ti", "per_nm2": 22.7, "shortest_and_mean_A": [2.09, 2.18]}, {"pair": "Hf–Ti", "per_nm2": 12.6, "shortest_and_mean_A": [2.87, 3.27]}, {"pair": "Zr–Ti", "per_nm2": 13.9, "shortest_and_mean_A": [2.88, 3.37]}], "the_film_is_reconstructed_here": "Its atoms under the outermost cations lie up to 0.9 Å from the bulk's sites.", "Bader_charge_of_the_electrode's_nearer_half_e_per_nm2": 5.81, "outermost_non-metals'_mean_Bader_charges_e": {"O": -1.41}, "search": "PET-MAD relaxed 192 structures, and DFT tried 4. In J/m² over the chosen one they had 0.00, 0.08, 0.08, 0.11 in r²SCAN+rVV10, roughly, and 0.00, 0.01, 0.04, 0.08 on PET-MAD."}, "top": {"outermost_cations_to_the_electrode's_first_plane_A": 2.82, "that_plane's_buckling_A": 0.25, "outermost_non-metals'_heights_beyond_those_cations_A": {"O": [1.44, 1.48, 1.52, 1.54, 1.57, 1.6]}, "contacts_from_the_film_to_the_electrode": [{"pair": "O–Nb", "per_nm2": 22.7, "shortest_and_mean_A": [2.14, 2.19]}, {"pair": "Zr–Nb", "per_nm2": 12.6, "shortest_and_mean_A": [2.9, 3.45]}, {"pair": "Hf–Nb", "per_nm2": 11.4, "shortest_and_mean_A": [2.98, 3.4]}], "Bader_charge_of_the_electrode's_nearer_half_e_per_nm2": 4.77, "outermost_non-metals'_mean_Bader_charges_e": {"O": -1.34}, "search": "PET-MAD relaxed 192 structures, and DFT tried 4. In J/m² over the chosen one they had 0.13, 0.10, 0.00, 0.03 in r²SCAN+rVV10, roughly, and -0.10, -0.07, 0.00, 0.07 on PET-MAD."}}, "r²SCAN+rVV10_structure": {"formula": "O96Hf24Zr24Ti40N60Nb40", "cell_A": [[5.245, 0.0, 0.0], [0.005, 15.105, 0.0], [0.081, 3.811, 40.463]], "only_these_atoms_are_printed": "those from 0.7 Å inside the outermost cations' planes to 3.7 Å outside", "atoms_x_y_z_A": "N 0.18 9.03 -3.69; N 2.84 7.51 -3.68; Ti 3.72 15.10 -2.73; Ti 1.05 1.50 -2.70; Ti 1.06 13.57 -2.67; Ti 3.62 3.01 -2.66; Ti 1.08 7.54 -2.65; Ti 3.72 5.96 -2.63; Ti 1.00 4.54 -2.59; Ti 3.58 12.05 -2.58; Ti 3.68 9.00 -2.58; Ti 1.03 10.55 -2.54; O 1.95 15.09 -1.55; O 4.53 1.50 -1.45; O 4.42 13.76 -1.28; O 1.84 3.08 -1.27; O 1.87 12.07 -1.26; O 4.50 4.33 -1.25; Zr 2.70 4.97 -0.13; Hf 0.14 12.40 -0.03; Zr 2.68 10.06 -0.03; Hf 0.16 2.72 -0.01; Hf 0.04 7.69 0.02; Zr 3.02 14.98 0.18; Zr 2.67 7.54 17.38; Hf 0.02 4.93 17.38; Hf 0.11 10.12 17.42; Hf 0.14 0.06 17.49; Zr 2.75 12.67 17.51; Zr 2.74 2.41 17.54; O 3.85 4.00 18.89; O 1.23 11.19 18.93; O 3.94 9.79 18.97; O 1.27 8.28 18.99; O 3.80 6.84 19.02; O 1.17 5.42 19.05; Nb 2.03 0.77 20.13; Nb 4.71 2.34 20.13; Nb 4.67 14.33 20.25; Nb 2.08 3.86 20.27; Nb 4.71 11.33 20.28; Nb 2.01 12.79 20.31; Nb 2.12 9.80 20.31; Nb 4.74 8.32 20.33; Nb 4.69 5.35 20.35; Nb 2.06 6.83 20.38"}}, "notes_on_the_results": {"doubts": ["With the film polarised upwards, the top electrode's plane 2, counted from the film, rearranged, with atoms 0.8 Å (rms) from its crystal's sites.", "With the film polarised upwards, in PBEsol, LDA and RPBE a band edge at a face is within 0.3 eV of the Fermi level or past it, which may pin those methods there.", "With the film polarised upwards, the top face's electron barrier hardly rises from PBEsol to r²SCAN+rVV10, though the gap does, so electrons in the film probably pin it, and its value with HSE06's edges may be too high.", "With the film polarised downwards, the top electrode's plane 1, counted from the film, slid over the next by 1.7 Å, out of its crystal's stacking."]}, "run_times": ["r²SCAN+rVV10 relaxation of the film's bulk crystal in VASP (12 atoms): 974 s on 32 vCPUs (AMD EPYC).", "r²SCAN+rVV10, PBEsol, LDA, RPBE, TASK band edges of the film's bulk crystal in VASP (12 atoms): 110 s on 32 vCPUs (AMD EPYC).", "HSE06 band edges of the film's bulk crystal in VASP (12 atoms): 2,856 s on 32 vCPUs (AMD EPYC).", "r²SCAN+rVV10 Berry phases and PBEsol optical permittivity of the film's bulk crystal in VASP (12 atoms): 1,084 s on 32 vCPUs (AMD EPYC).", "r²SCAN+rVV10 relaxation of an electrode's bulk crystal in VASP, 2 runs (8 atoms): 752 to 891 s each on 16 vCPUs (AMD EPYC).", "search for an interface's structure with the learned potential PET-MAD, 4 runs (142 atoms): 583 to 966 s each on 32 vCPUs (AMD EPYC).", "first relaxation of a capacitor with the learned potential PET-MAD, 16 runs (178 to 284 atoms): 22 to 47 s each on 8 vCPUs (AMD EPYC, Intel Xeon).", "r²SCAN+rVV10 relaxation of a capacitor in VASP, with steps from PET-MAD, 18 runs (178 to 284 atoms): 2,335 to 19,496 s each on 32 vCPUs (AMD EPYC, Intel Xeon).", "search for the contact between two electrodes with the learned potential PET-MAD (140 atoms): 75 s on 32 vCPUs (AMD EPYC).", "r²SCAN+rVV10 single point of a capacitor in VASP, with Bader charges by critic2, 2 runs (284 atoms): 4,678 to 4,697 s each on 32 vCPUs (AMD EPYC).", "PBEsol, LDA, RPBE single points of a capacitor in VASP, 2 runs (284 atoms): 4,629 to 7,554 s each on 32 vCPUs (AMD EPYC, Intel Xeon).", "PBEsol single point of a capacitor in VASP, 2 runs (284 atoms): 9,215 to 15,040 s each on 32 vCPUs (AMD EPYC).", "r²SCAN+rVV10 single point of a capacitor with spin in VASP, 2 runs (284 atoms): 10,662 to 14,206 s each on 32 vCPUs (AMD EPYC, Intel Xeon).", "TASK single point of a capacitor in VASP, 2 runs (284 atoms): 4,929 to 5,462 s each on 32 vCPUs (AMD EPYC, Intel Xeon).", "r²SCAN+rVV10 band edges and Berry phase of a crystal that repeats the film's middle in VASP, 2 runs (12 atoms): 108 to 173 s each on 32 vCPUs (AMD EPYC)."]}